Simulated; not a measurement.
{"formula": "Mg2Rh5SiP2", "space_group": "P4/mbm", "property": "optical response and colour of a metal", "method": {"name": "r²SCAN", "program": "dft", "known_error": "In our tests on 21 metals, its reflectance near 633 nm missed the measured one by 4 percentage points in the median, but by 19 to 28 in copper, TiN and AuAl₂, and in an earlier test by 38 in VN."}, "notes": ["The spectrum is that of independent particles, without local fields or spin–orbit coupling. The free electrons' damping isn't calculated, but taken as 0.1 eV. The transitions between bands are smeared by 0.1 eV, and their lifetimes, which would smooth peaks and dips, are left out.", "A reflectance is a flat surface's at normal incidence, and the colour is that of its mirror reflection in daylight. They and ε are means over polarisations. The film is free-standing and has that mean ε, and the sunlight is AM1.5G. The sphere is far smaller than the wavelength, and a value for a range is a mean over photon energy.", "The lowest plasmon is taken as the first energy at which ε₁ rises through zero with an ε₂ under 2, or under 5 if that zero is sharp. The strongest peak of energy loss can lie far higher. Over 8 eV ε₁ often grazes zero, so the plasmon can be many eV wide, and another zero could have counted. Its energy hasn't been tested against measurement."], "values": {"unscreened_plasma_energy_of_free_electrons_eV": 4.53, "least_unscreened_plasma_energy_over_polarisations_eV": 2.99, "polarisation_of_plasmon_and_onset": "along c", "lowest_plasmon_eV": 20.19, "interband_onset_eV": null, "reflectance_percent": {"450 nm": 47, "550 nm": 50, "633 nm": 50, "650 nm": 51}, "permittivity_at_633_nm": {"ε1": 1.3, "ε2": 14}, "interband_ε2": {"0.5 eV": 51, "0.75 eV": 42, "1 eV": 33, "1.25 eV": 19, "1.5 eV": 17, "2 eV": 13, "3 eV": 12, "5 eV": 8.7}, "colour_CIELAB": {"L*": 76, "a*": -1, "b*": 3, "C*": 3}, "sunlight_absorbed_by_an_opaque_piece_percent": 44, "daylight_through_a_10_nm_film_percent": 31, "width_of_hyperbolic_range_eV": 0.0, "absorption_of_a_small_sphere_in_water_um2_per_um3": {"400 to 700 nm": 17, "700 to 1350 nm": 6.0}, "mean_interband_ε2_from_800_to_2500_nm": 31}, "structure": {"cell": {"a": 9.186, "c": 3.348}, "sites": [["Mg", "4g", 0.1712, 0.6712, 0], ["Rh", "2c", 0, 0.5, 0.5], ["Rh", "8j", 0.0734, 0.2045, 0.5], ["Si", "2a", 0, 0, 0], ["P", "4g", 0.3705, 0.8705, 0]], "relaxed_in": "r²SCAN", "starting_structure": "a calculated one from the Alexandria database"}, "ground_state": {"method": "r²SCAN", "program": "dft", "energy_above_hull_meV_per_atom": 94, "magnetic_order": "none"}, "notes_on_the_results": {"notes": ["The free electrons' plasma energy is 4.53 eV (3.0 across c and 6.6 along c). The plasmon is given for light polarised along c, where the crystal conducts best. That polarisation's ε₁ first rises through zero at 3.20 eV, but with an ε₂ of 9.5 that is too damped to count as a plasmon. The lowest zero that is sharp, or has little loss, is the plasmon at 20.19 eV.", "For light polarised along c, the ε₂ of the transitions between bands is already over 1 at 0.3 eV, the lowest energy that is looked at, so no onset is given. A clear window, in which it stays under 1 just above the plasmon, is looked for only where the plasmon lies under 5 eV.", "At 633 nm, by axis, ε is 7.4 + 14i across c and −11 + 13i along c. Depending on the polarisation, it reflects 42% across c and 68% along c, a contrast of 26 points.", "The absorption of a small sphere of it in water has no strong, clear peak between 0.5 and 5 eV, but rises to 54 μm² per μm³ by 5 eV. The sphere's plasmon needs ε₁ near −3.5 and a small ε₂.", "From 1.21 eV to 3.19 eV, ε₁ is negative for one polarisation and positive for another, and that is the widest of several such stretches. But to count as hyperbolic it has to be larger in size than ε₂ in both, and no such range is 0.05 eV wide. Within that stretch it comes nearest at 2.04 eV, where ε is 7.9 + 14i across c and −9.8 + 13i along c."]}, "run_times": {"this_property": ["r²SCAN single point with independent-particle optics (20 atoms, 224 k-points, 112-point k-mesh for the optics, 261 bands, k·p interpolation between the k-points): 7.3 min on 4 vCPUs (Intel Xeon)."]}}